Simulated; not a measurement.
{"formula": "La2Ni7", "space_group": "R-3m", "property": "surface energy and work function", "of": {"face": "(1 0 -1 1)", "terminations": ["La, with Ni at 0.22 Å, La at 0.44 Å and Ni at 0.69 Å beneath it as cut", "Ni, with La at 0.16 Å beneath it as cut"]}, "method": {"name": "r²SCAN on a slab", "program": "dft", "known_error": "In our r²SCAN tests on four faces of Fe and Ni, work functions were 0.25 to 1.0 eV too low, and Fe's mean surface energy matched measurement; other magnets' are untested."}, "notes": ["The slab was started in the crystal's magnetic order, and no other was tried at the face.", "The surface stress is rough: in our test on one face of a metal, it went from 0.8 to 1.9 N/m with the mesh and the thickness.", "The moments are sizes, for each element's outermost atoms, however deep those lie. Each is within a sphere whose radius is about 0.4 of its atom's shortest bond, so a change in that bond at the face changes the value by that alone.", "The slab's two sides differ, so its energy and stress are their means, and any pair of numbers is in the order of the terminations.", "The slab is bare and stoichiometric. A learned potential (PET-OMat) chose its cut and starting positions, from which r²SCAN relaxed it, with its middle held. A reconstruction may have been missed, and no other thickness was tried.", "The remaining notes are on the crystal's structure and ground state.", "r²SCAN can give a metal moments that are too large, or that the real one lacks, and can choose the wrong order."], "caution": "The crystal's structure or ground state is in some doubt; see the notes after the results.", "structure": {"cell": {"a": 4.991, "c": 36.709}, "sites": [["La", "6c", 0, 0, 0.3539], ["La", "6c", 0, 0, 0.4494], ["Ni", "3a", 0, 0, 0], ["Ni", "6c", 0, 0, 0.1129], ["Ni", "6c", 0, 0, 0.2211], ["Ni", "9d", 0.5, 0, 0.5], ["Ni", "18h", 0.166, 0.834, 0.9413]], "relaxed_in": "r²SCAN", "starting_structure": "a calculated one from the Materials Project", "slab": {"atoms": 54, "thickness_A": 12.9, "surface_cell": {"a": 4.99, "b": 12.57, "gamma": 101.4}}}, "values": {"mean_surface_energy_J_per_m2": 1.58, "work_function_eV": [2.76, 3.52], "mean_tensile_surface_stress_averaged_over_directions_N_per_m": 2.7, "outer_atoms_move_out_from_slab_middle_A": [{"La": -0.2}, {"Ni": -0.2}], "moment_within_spheres_of_topmost_atoms_μB": [{"Ni": 0.15}, {"Ni": 0.32}], "their_moment_within_spheres_in_the_crystal_μB": [{"Ni": 0.46}, {"Ni": 0.17}]}, "ground_state": {"method": "r²SCAN", "program": "dft", "energy_above_hull_meV_per_atom": 0, "magnetic_order": "ferromagnetic", "kind_of_order_is_decided_in_this_method": false}, "notes_on_the_results": {"notes": ["The cut breaks 39.0 La–Ni (2.86 to 3.26 Å), 19.5 Ni–Ni (2.44 to 2.88 Å) and 4.9 La–La (3.25 to 3.50 Å) bonds per nm², for the two new faces together.", "Another cut of this face gives 1.57 J/m², as the mean of its two sides.", "The remaining notes are on the crystal's structure and ground state.", "The magnetic order is undecided, since the lowest states are too close to rank with confidence."]}, "run_times": {"this_property": ["The learned potential PET-OMat, first guess at the structure, which DFT may not use (18 atoms): 11 s on 4 vCPUs (AMD EPYC).", "The learned potential PET-OMat, screening and relaxations of candidate slabs, 3 runs (at most 96 atoms): from 45 s (1 face) to 5.1 min (12 faces) on 16 vCPUs, summing to 6.7 min.", "r²SCAN relaxation in a fixed cell (18 atoms, 64 k-points, spin-polarised, cell with vacuum, 4 steps): 2.9 min on 4 vCPUs (Intel Xeon Platinum 8375C).", "r²SCAN relaxation in a fixed cell (36 atoms, 40 k-points, spin-polarised, cell with vacuum, 5 steps): 8 s on one H100 GPU.", "r²SCAN relaxation in a fixed cell, 4 runs (54 atoms, 24 k-points, spin-polarised, cell with vacuum): from 3.5 min (5 steps) to 21 min (11 steps) on 16 vCPUs, summing to 37 min.", "r²SCAN single point, 2 runs (18 atoms, spin-polarised): 2.4 min (121 k-points, cell with vacuum) and 5.9 min (726 k-points) on 4 vCPUs (Intel Xeon 6975P-C).", "r²SCAN single point, 8 runs (spin-polarised): from 2.1 min (36 atoms, 77 k-points, cell with vacuum) to 35 min (54 atoms, 55 k-points, cell with vacuum) on 16 vCPUs, summing to 1.7 h.", "Together these used 39 vCPU-hours and 8 s of an H100.", "These runs were for 6 cuts of its faces together."]}}